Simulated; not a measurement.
{"formula": "La2NiGaSe5", "space_group": "Cmc2_1", "property": "refractive index and optical absorption", "method": {"name": "r²SCAN by independent particles, moved to HSE06's gap, without excitons, local fields, phonons or spin–orbit coupling", "program": "dft", "known_error": "We have no test on magnets, and in our tests on 54 other crystals with direct gaps over 1.2 eV, it missed the refractive index measured below the gap by 3% on average."}, "notes": ["HSE06 can open a false gap in a magnetic chalcogenide, pnictide or intermetallic compound of V, Cr, Fe, Co or Ni that is really a metal, or make a real gap far too wide: in one of our tests three times the measured one.", "The onsets share the error of HSE06's gap. In our tests on 44 magnetic insulators of 3d metals, HSE06 missed the measured gap, mostly an edge of absorption, by 0.7 eV on average, and was usually too wide.", "The remaining notes are on the crystal's structure and ground state.", "r²SCAN can choose the wrong magnetic order, or give one to a crystal that really has none."], "caution": "Some of these results are doubtful; see the notes after them.", "structure": {"cell": {"a": 4.137, "b": 18.22, "c": 11.831}, "sites": [["La", "4a", 0, 0.1089, 0], ["La", "4a", 0, 0.1352, 0.3764], ["Ni", "4a", 0, 0.2669, 0.536], ["Ga", "4a", 0, 0.4247, 0.2327], ["Se", "4a", 0, 0.0499, 0.6249], ["Se", "4a", 0, 0.3102, 0.3392], ["Se", "4a", 0, 0.294, 0.028], ["Se", "4a", 0, 0.3602, 0.6789], ["Se", "4a", 0, 0.5039, 0.3988]], "relaxed_in": "r²SCAN", "starting_structure": "a calculated one from the Alexandria database"}, "values": {"refractive_index_at_long_wavelengths": 3.03, "electronic_permittivity": 9.17, "refractive_index_at_589_nm": 3.2, "refractive_index_at_589_nm_by_polarisation": {"along a": 3.17, "along b": 3.13, "along c": 3.32}, "birefringence_at_long_wavelengths": 0.11, "birefringence_at_589_nm": 0.192, "abbe_number": null, "onset_of_direct_absorption_at_1_per_μm_eV": 0.95, "onset_above_band_gap_eV": 0.07, "onset_of_direct_absorption_at_10_per_μm_eV": 1.87, "direct_absorption_at_589_nm_per_μm": 12, "efficiency_of_an_ideal_solar_cell_0.5_μm_thick_by_direct_absorption_percent": 26.5}, "ground_state": {"method": "r²SCAN", "program": "dft", "energy_above_hull_meV_per_atom": 90, "magnetic_order": "antiferromagnetic"}, "notes_on_the_results": {"notes": ["Every transition is moved up by 0.58 eV, which makes the least direct gap 0.88 eV, as in HSE06. That is also its band gap.", "The transition across r²SCAN's least direct gap is weak: its Kane energy 2|p|²/m is 0.05 eV, as a mean over polarisations (0.14 along a, 0.01 along b and 0.00 along c). The first transition at that point whose mean Kane energy is 1 eV or more lies 1.83 eV higher.", "Some polarisation reaches 1 per μm at 0.90 eV, and at 1.16 eV all of them do, a spread of 0.26 eV. By axis, it is first reached at 0.90 eV along a, 0.92 eV along b and 1.12 eV along c.", "Up to 8 eV, the mean ε₂, smoothed by 0.1 eV, has peaks of 1.4 at 1.3 eV and 9.9 at 5.7 eV.", "Light of 589 nm lies above the direct gap, so the index there is the real part of a complex one, which we haven't tested and which can change fast with the wavelength. The mean index doesn't rise from 656 nm to 486, where it is 3.45 and 3.21, so it has no Abbe number.", "Sunlight (AM1.5G) offers 52.1 mA/cm² above the band gap of 0.88 eV, of which a film 500 nm thick on a mirror, with no reflection at its front, absorbs 48.4. With only the radiative loss of a perfect absorber with that gap, a film's efficiency would be 26.5%. That is as uncertain as the absorption near the edge.", "The shift exceeds the gap that it corrects, so the strength of the absorption near the edge is uncertain. Where that absorption is strong, the index is uncertain too, even at long wavelengths. In a magnet one shift for all transitions is crude, and those within an ion's own shell, which colour many such crystals, are missing. Its magnetic order, with its orbitals, has less symmetry than the given structure, and so adds to any difference between polarisations. Domains, or warmth, would average that part out. r²SCAN misplaces the f levels of La, so the transitions from or to them are unreliable.", "The remaining notes are on the crystal's structure and ground state.", "Calculated moments can open a gap as narrow as this crystal's in one that is really a metal, as r²SCAN's do in TaSe₂, though a real gap may also be wider."]}, "run_times": {"this_property": ["HSE06 single point with band energies, 3 runs (36 atoms, 6 k-points, spin-polarised): from 2.6 min to 3.1 min (both of those: bands at 8 k-points) on 32 vCPUs (AMD EPYC), summing to 8.5 min.", "PBEsol+U single point, 2 runs (36 atoms, 4 k-points, spin-polarised): 27 to 30 s each on 4 vCPUs (AMD EPYC).", "PBEsol+U search for the lowest filling of the orbitals (36 atoms, 4 k-points, spin-polarised, light settings): 3.4 min on 4 vCPUs (AMD EPYC).", "r²SCAN single point with independent-particle optics (36 atoms, 120 k-points, 60-point k-mesh for the optics, 544 bands, k·p interpolation between the k-points, spin-polarised): 11 min on 16 vCPUs (AMD EPYC).", "r²SCAN single point with independent-particle optics (36 atoms, 120 k-points, 1 k-point for the optics, 161 empty bands, spin-polarised): 18 min on 16 vCPUs (AMD EPYC).", "Together these used 13 vCPU-hours."]}}